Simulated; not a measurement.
{"formula": "La4Pt3Te", "space_group": "P6_3/mmc", "property": "electric field gradients and quadrupole couplings", "method": {"name": "r²SCAN", "program": "dft", "known_error": "These runs use's own PAW data, which differ from the ground state's."}, "notes": ["The gradients are for atoms at rest. Vzz is the tensor's principal value of largest size. A coupling is the size of eQVzz/h, for the isotope's tabulated quadrupole moment Q (Stone, IAEA, INDC(NDS)-0833, 2021). A site's number counts its element's sites in the structure's order.", "Spin–orbit coupling is left out, which can move the gradients at and beside Pt and Te. In our tests it moved some heavy elements' by next to nothing, and Bi's in Bi₂Se₃ by over half."], "caution": "Some of these results are doubtful; see the notes after them.", "structure": {"cell": {"a": 4.308, "c": 29.12}, "sites": [["La", "4e", 0, 0, 0.1729], ["La", "4f", "1/3", "2/3", 0.0574], ["Pt", "2a", 0, 0, 0], ["Pt", "4f", "1/3", "2/3", 0.6181], ["Te", "2c", "1/3", "2/3", 0.25]], "relaxed_in": "r²SCAN", "starting_structure": "a calculated one from the Alexandria database"}, "values": {"sites": {"La1": {"Vzz_1e21_V_per_m2": -4.38, "asymmetry": 0.0, "isotope": "139La", "quadrupole_coupling_size_MHz": 21.8, "highest_NQR_line_MHz": 4.68}, "La2": {"Vzz_1e21_V_per_m2": 0.54, "asymmetry": 0.0, "isotope": "139La", "quadrupole_coupling_size_MHz": 2.68, "highest_NQR_line_MHz": 0.575}, "Pt1": {"Vzz_1e21_V_per_m2": -4.6, "asymmetry": 0.0, "Vzz_axis": "along c"}, "Pt2": {"Vzz_1e21_V_per_m2": -0.49, "asymmetry": 0.0, "Vzz_axis": "along c"}, "Te": {"Vzz_1e21_V_per_m2": 5.92, "asymmetry": 0.0}}}, "ground_state": {"method": "r²SCAN", "program": "dft", "energy_above_hull_meV_per_atom": 21, "magnetic_order": "none"}, "notes_on_the_results": {"notes": ["At Pt2, a coarser mesh of k-points changes the gradient by 5%.", "By Löwdin's projections in the DFT code, Pt1's d orbitals hold 9.04 electrons, and dxy + dx²−y² − (dxz + dyz)/2 − dz² is −0.02, with z along the axis of Vzz; Pt2's d orbitals hold 9.04 electrons, and dxy + dx²−y² − (dxz + dyz)/2 − dz² is −0.01, with z along the axis of Vzz. These counts move charge from anions to cations, so they compare only between sites with like neighbours, and to about 0.03 electron. A positive imbalance makes Vzz more positive, but uneven p orbitals, which aren't counted, often outweigh it.", "The gradient at Pt1 and Pt2 is what is left of large parts that cancel.", "At La1, La2 and Te, a coarser mesh of k-points may change the gradient by up to a quarter, or by 0.04 × 10²¹ V/m² where it is small.", "We haven't compared a gradient at Pt1 and Pt2 with measurement, so the known error doesn't cover it."]}, "run_times": {"this_property": ["r²SCAN single point with electric field gradients (16 atoms, 675 k-points): 2.0 min on 4 vCPUs (Intel Xeon).", "r²SCAN single point with electric field gradients on a coarser k-mesh as a check (16 atoms, 288 k-points): 2.3 min on 4 vCPUs (Intel Xeon).", "r²SCAN single point (16 atoms, 288 k-points): 19 s on 16 vCPUs (AMD EPYC).", "Together these used 22 vCPU-minutes."]}}